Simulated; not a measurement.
{"material": "Hf2Ga3", "space_group": "Fdd2 (43)", "method": "Plane-wave PAW DFT in our DFT code, on a perfect, fully ordered crystal, which may really be disordered, or stable only at another pressure or temperature. The main method, r²SCAN, relaxed it at 0 K within its space group, and searched its primitive cell for a lower electronic or magnetic state. Its Fermi surface is in r²SCAN, PBEsol, LAK (the meta-GGA of Lebeda, Aschebrock and Kümmel), HSE06 and r²SCAN with spin–orbit coupling, all from that structure and any moments, with no further search. Spin–orbit coupling is left out unless it's named. The interpolated bands were cut into sheets at a row of energies, for a thermal mean at 295 K, and Chambers's formula was summed over the electrons' semiclassical orbits on them, without magnetic breakdown. Except in any section on phonons, the scattering isn't calculated. Every state is assumed to have either the same mean free path λ or the same relaxation time, whose size then cancels from the weak-field Hall coefficient. In r²SCAN with spin–orbit coupling the sheets are the program's coarser ones, since the run with the usual ones failed. The Hall tensors for assumed scattering in r²SCAN with spin–orbit coupling, at 295 K, and any bands' parts of them, come instead from further runs, in which our own code summed the weak-field limit of Chambers's formula over the sheets' triangles, with no orbits. Those sheets were cut at the usual accuracy, though in r²SCAN with spin–orbit coupling without the program's optional refinement.", "definitions": "The Hall tensor R is that of E = (R B) × J, and is negative for electrons. Its mean is a third of its trace. The Hall density is 1/|eR|, from that mean, and counts the carriers only for a single round pocket. ρλ is the resistivity times an equal path, and its mean is that of the mean conductivity. The Hall mobility is the size of the mean R over the mean resistivity, so in an anisotropic metal it mixes directions. It's left out where the anisotropy is extreme, or puts it above the mobility for every choice of axes. The ballistic conductance is per area of the named plane. x lies along a, y in the plane of a and b, and z at right angles to both.", "tests": "Our tests, as shares of a Hall tensor's largest component (or of 0.5e-10 m³/C, if that is more), for assumed scattering: in the main method, finer meshes and sheets moved about 4,000 metals' tensors at 0 K by a median 0.3%, about one in 100 by over 10%, and the worst by 56%. Our own sum over the triangles stands in for the orbits where the usual sheets failed, where ρλ differs over tenfold between directions, or where the tensors at 0 and 295 K lie very far apart. In PBEsol, VASP with BoltzTraP2 repeated 131 cells of up to 8 atoms within a median 2.5% for equal paths and 5% for equal times, though a tenth were over about 20% off, and the worst 73%. The finer settings moved the mean transverse magnetoresistance at 100 T nm by a median 0.3% of itself and up to 20%, where it's over 0.001%. HSE06's k-mesh is twice as coarse as the others', and neither it nor the phonons' meshes were tested.", "lab_check": "Our Hall coefficients missed their lab check, which was fixed beforehand for equal paths. In 15 nonmagnetic compounds at room temperature, two of them silicides and none an aluminide, the main method's differed from the measured ones by a median 59%, with one sign wrong, and 5 of 14 elements' signs were wrong too. For equal times the compounds' differed by 57%, with no sign wrong. With the phonons' own scattering they differed by 39%, with no sign wrong, in the 14 that gave a value. Most of the measurements are of films or were read off figures, and three doubtful ones were left out. Other studies of three of our worst misses, which we looked for only afterwards, differ from those used by up to tenfold and lie nearer to ours, so these figures may overstate our errors up to twofold.", "series": ["The Ga–Hf system: Hall coefficients"], "doubts": ["Some of these results are doubtful; see the notes after them."], "with_the_phonons'_scattering": "Its phonons weren't calculated, so its stability is unchecked too.", "Hall_coefficient_at_295_K_for_assumed_scattering_1e-10_m3_C": {"r²SCAN": {"equal_mean_free_paths": {"field along a": 3.23, "field along b": 0.882, "field along c": 8.73, "mean": 4.28}, "equal_relaxation_times": {"field along a": 2.4, "field along b": 0.679, "field along c": 6.14, "mean": 3.07}}, "PBEsol": {"equal_mean_free_paths": {"field along a": 3.67, "field along b": 0.798, "field along c": 8.66, "mean": 4.38}, "equal_relaxation_times": {"field along a": 2.69, "field along b": 0.564, "field along c": 6.33, "mean": 3.2}}, "LAK": {"equal_mean_free_paths": {"field along a": 2.97, "field along b": 0.932, "field along c": 8.44, "mean": 4.11}, "equal_relaxation_times": {"field along a": 2.47, "field along b": 0.827, "field along c": 5.62, "mean": 2.97}}, "HSE06": {"equal_mean_free_paths": {"field along a": 3.18, "field along b": 1.1, "field along c": 8.35, "mean": 4.21}, "equal_relaxation_times": {"field along a": 2.11, "field along b": 0.633, "field along c": 6.05, "mean": 2.93}}, "r²SCAN with spin–orbit coupling": {"equal_mean_free_paths": {"field along a": 3.21, "field along b": 0.88, "field along c": 8.2, "mean": 4.09}, "equal_relaxation_times": {"field along a": 2.38, "field along b": 0.476, "field along c": 5.68, "mean": 2.85}}}, "its_mean_for_equal_paths": {"sign": "All 5 methods with a value have it positive, though they share that assumption.", "range_across_methods_1e-10_m3_C": 0.29, "as_percent_of_their_mean_size": 6.9}, "from_that_mean": {"r²SCAN": {"sign": "as of holes", "Hall_density_1e22_per_cm3": 1.46, "Hall_density_per_atom": 0.253, "Hall_mobility_for_each_nm_of_path_cm2_V_s": 2.28}, "PBEsol": {"sign": "as of holes", "Hall_density_1e22_per_cm3": 1.43, "Hall_density_per_atom": 0.248, "Hall_mobility_for_each_nm_of_path_cm2_V_s": 2.33}, "LAK": {"sign": "as of holes", "Hall_density_1e22_per_cm3": 1.52, "Hall_density_per_atom": 0.264, "Hall_mobility_for_each_nm_of_path_cm2_V_s": 2.22}, "HSE06": {"sign": "as of holes", "Hall_density_1e22_per_cm3": 1.48, "Hall_density_per_atom": 0.258, "Hall_mobility_for_each_nm_of_path_cm2_V_s": 2.2}, "r²SCAN with spin–orbit coupling": {"sign": "as of holes", "Hall_density_1e22_per_cm3": 1.52, "Hall_density_per_atom": 0.265, "Hall_mobility_for_each_nm_of_path_cm2_V_s": 2.17}}, "by_band_in_r²SCAN_for_equal_paths": {"about": "The bands near the Fermi level, upwards in energy, but for those with next to no part. Two that a screw axis sticks together on a face of the zone count as one.", "bands": [{"percent_of_the_conductivity": 3.5, "part_of_the_mean_Hall_coefficient_1e-10_m3_C": 1.06}, {"percent_of_the_conductivity": 15.9, "part_of_the_mean_Hall_coefficient_1e-10_m3_C": 3.78}, {"percent_of_the_conductivity": 45.4, "part_of_the_mean_Hall_coefficient_1e-10_m3_C": 0.43}, {"percent_of_the_conductivity": 35.3, "part_of_the_mean_Hall_coefficient_1e-10_m3_C": -0.991}]}, "magnetoresistance": {"about": "The rise of the resistivity in a field, in % and to no finer than 0.001, for equal paths. It depends only on the field times the path. A mean is over fields and currents along x, y and z. These values have no lab check.", "transverse_mean": {"r²SCAN": {"100 T nm": 1.4, "1000 T nm": 37.0}, "PBEsol": {"100 T nm": 1.5, "1000 T nm": 38.0}, "LAK": {"100 T nm": 1.4, "1000 T nm": 37.0}, "HSE06": {"100 T nm": 1.3, "1000 T nm": 36.0}, "r²SCAN with spin–orbit coupling": {"100 T nm": 1.3, "1000 T nm": 36.0}}, "longitudinal_mean": {"r²SCAN": {"100 T nm": 0.51, "1000 T nm": 14.0}, "PBEsol": {"100 T nm": 0.56, "1000 T nm": 15.0}, "LAK": {"100 T nm": 0.51, "1000 T nm": 14.0}, "HSE06": {"100 T nm": 0.49, "1000 T nm": 14.0}, "r²SCAN with spin–orbit coupling": {"100 T nm": 0.48, "1000 T nm": 14.0}}, "in_r²SCAN_at_100_T_nm": {"field along x": {"current along x": 0.65, "current along y": 1.8, "current along z": 0.84}, "field along y": {"current along x": 1.5, "current along y": 0.6, "current along z": 0.65}, "field along z": {"current along x": 1.8, "current along y": 1.8, "current along z": 0.29}}}, "Fermi_surface": {"r²SCAN": {"rho_lambda_1e-16_ohm_m2": {"along a": 22.4, "along b": 25.2, "along c": 13.3, "mean": 18.8}, "mean_speed_1e5_m_s": 4.81, "ballistic_conductance_1e15_S_m2": {"(001)": 0.501, "(100)": 0.354, "(010)": 0.334, "(110)": 0.349, "(101)": 0.465, "(011)": 0.48, "(111)": 0.451}}, "PBEsol": {"rho_lambda_1e-16_ohm_m2": {"along a": 22.4, "along b": 25.5, "along c": 13.1, "mean": 18.8}, "mean_speed_1e5_m_s": 4.36, "ballistic_conductance_1e15_S_m2": {"(001)": 0.505, "(100)": 0.354, "(010)": 0.33, "(110)": 0.347, "(101)": 0.468, "(011)": 0.483, "(111)": 0.453}}, "LAK": {"rho_lambda_1e-16_ohm_m2": {"along a": 21.9, "along b": 24.4, "along c": 13.3, "mean": 18.5}, "mean_speed_1e5_m_s": 4.98, "ballistic_conductance_1e15_S_m2": {"(001)": 0.504, "(100)": 0.362, "(010)": 0.342, "(110)": 0.355, "(101)": 0.469, "(011)": 0.483, "(111)": 0.455}}, "HSE06": {"rho_lambda_1e-16_ohm_m2": {"along a": 23.1, "along b": 25.6, "along c": 13.5, "mean": 19.1}, "mean_speed_1e5_m_s": 5.62, "ballistic_conductance_1e15_S_m2": {"(001)": 0.494, "(100)": 0.345, "(010)": 0.327, "(110)": 0.341, "(101)": 0.457, "(011)": 0.473, "(111)": 0.443}}, "r²SCAN with spin–orbit coupling": {"rho_lambda_1e-16_ohm_m2": {"along a": 22.6, "along b": 25.3, "along c": 13.3, "mean": 18.9}, "mean_speed_1e5_m_s": 4.71, "ballistic_conductance_1e15_S_m2": {"(001)": 0.499, "(100)": 0.351, "(010)": 0.331, "(110)": 0.346, "(101)": 0.463, "(011)": 0.478, "(111)": 0.449}}}, "at_0_K": {"Hall_coefficient_1e-10_m3_C": {"r²SCAN": {"equal_mean_free_paths": {"field along a": 2.92, "field along b": 0.857, "field along c": 8.17, "mean": 3.98}, "equal_relaxation_times": {"field along a": 2.36, "field along b": 0.638, "field along c": 6.22, "mean": 3.07}}}, "largest_change_of_a_component_with_finer_meshes_and_sheets_in_r²SCAN": {"equal_mean_free_paths": {"1e-10_m3_C": 0.012, "percent_of_the_largest_component": 0.2}, "equal_relaxation_times": {"1e-10_m3_C": 0.013, "percent_of_the_largest_component": 0.2}}}, "copper_calculated_likewise": {"Hall_coefficient_at_295_K_1e-10_m3_C": {"with_the_phonons'_scattering": {"r²SCAN": -0.399, "PBEsol": -0.389, "RPBE": -0.477}, "equal_mean_free_paths": {"r²SCAN": -0.357, "PBEsol": -0.358, "LAK": -0.35, "HSE06": -0.375}, "equal_relaxation_times": {"r²SCAN": -0.452, "PBEsol": -0.453, "LAK": -0.444, "HSE06": -0.472}}, "transverse_magnetoresistance_at_100_T_nm_percent": {"r²SCAN": 0.027, "PBEsol": 0.027, "LAK": 0.027, "HSE06": 0.028}}, "structure_in_r²SCAN": {"conventional_cell": {"lengths_A": [9.3639, 13.628, 5.4456], "angles_deg": [90.0, 90.0, 90.0]}, "primitive_vectors_A": [[0.0, 6.814, 2.7228], [4.682, 0.0, 2.7228], [4.682, 6.814, 0.0]], "fractional_sites": [["Hf", 0.1285, 0.8713, 0.2669], ["Hf", 0.8713, 0.1285, 0.7333], ["Hf", 0.9831, 0.5167, 0.1215], ["Hf", 0.5167, 0.9831, 0.3787], ["Ga", 0.1332, 0.1332, 0.8668], ["Ga", 0.3832, 0.3832, 0.1168], ["Ga", 0.5559, 0.4642, 0.6755], ["Ga", 0.4642, 0.5559, 0.3044], ["Ga", 0.5745, 0.9456, 0.6941], ["Ga", 0.9456, 0.5745, 0.7858]]}, "notes_on_the_results": {"doubts": ["In HSE06 the program warned of a possible lower state, with a gap or unpaired spins, though true metals can get that warning too. None was searched for."]}, "run_times": ["r²SCAN relaxation of the crystal, with a search for lower electronic states, in our DFT code (10 atoms): 1,061 s on 32 vCPUs (Intel Xeon).", "r²SCAN Fermi sheets at 295 K, with their orbits in a magnetic field, in our DFT code (10 atoms): 565 s on 16 vCPUs (AMD EPYC 9755).", "r²SCAN Fermi sheets at 0 K, with their orbits in a magnetic field, in our DFT code, 2 runs (10 atoms): 40 to 311 s each on 16 vCPUs (AMD EPYC 9R45, Intel Xeon).", "PBEsol Fermi sheets at 295 K, with their orbits in a magnetic field, in our DFT code (10 atoms): 506 s on 16 vCPUs (Intel Xeon).", "LAK Fermi sheets at 295 K, with their orbits in a magnetic field, in our DFT code (10 atoms): 282 s on 16 vCPUs (Intel Xeon).", "HSE06 Fermi sheets at 295 K, with their orbits in a magnetic field, in our DFT code (10 atoms): 235 s on 16 vCPUs (AMD EPYC).", "r²SCAN with spin–orbit coupling Fermi sheets at 295 K, with their orbits in a magnetic field, in our DFT code, in which at least one calculation stopped for want of memory: 1,804 s on 16 vCPUs (Intel Xeon).", "r²SCAN with spin–orbit coupling Fermi sheets at 295 K, with their orbits in a magnetic field, in our DFT code (10 atoms): 405 s on 16 vCPUs (AMD EPYC 9755).", "r²SCAN with spin–orbit coupling Fermi sheets at 295 K, for the sum over their triangles, in our DFT code (10 atoms): 308 s on 16 vCPUs (AMD EPYC)."]}